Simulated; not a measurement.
{"formula": "MnGe", "space_group": "P2_13", "property": "magnetocrystalline anisotropy and orbital moments", "method": {"name": "r²SCAN with spin–orbit coupling, in the projected form, by second variation, summed by tetrahedra, without the spins' canting", "program": "dft", "known_error": "On 20 ferromagnetic metals in our tests, given their measured structures and orders, it had the measured easy direction for 16 and the anisotropy constant within a factor of two for 10, but another order can reverse its sign. r²SCAN has no unique form for spins that can tilt. On 60 random magnets with small cells, in the DFT code but with smearing, older PAW data and coarser k-meshes, the spin–orbit part in its multicollinear form, which we trust less, differed from the projected form's by a median of 21%, and had the other sign for 6."}, "notes": ["The anisotropy is for 0 K, and includes the dipolar energy. We haven't tested the orbital moments against measurements.", "The remaining notes are on the crystal's structure and ground state.", "A real form can lie above another if it is made at high pressure or temperature. DFT can also misrank two forms, as r²SCAN puts rutile above anatase, and hcp Co above bcc.", "A non-collinear magnetic order, of which none was calculated, may be lower.", "r²SCAN can give a metal moments that are too large, or that the real one lacks, and can choose the wrong order.", "r²SCAN's large moments on Mn made several metals' volumes over 5% too large in our tests."], "caution": "The crystal's structure or ground state is in some doubt; see the notes after the results.", "structure": {"cell": {"a": 4.855}, "sites": [["Mn", "4a", 0.3619, 0.3619, 0.3619], ["Ge", "4a", 0.6558, 0.6558, 0.6558]], "relaxed_in": "r²SCAN", "starting_structure": "a calculated one from the Materials Project"}, "values": {"anisotropy_constant_MJ_per_m3": 0.34, "anisotropy_energy_meV_per_magnetic_atom": 0.061, "easy_axis": "[0 1 0.62]", "hard_axis": "[0 −0.62 1]", "direction_is_clear_of_the_k_point_error": true, "orbital_moments_μB": {"spins along [0 1 0.62]": {"Mn": 0.016}, "spins along a": {"Mn": 0.014}}}, "ground_state": {"method": "r²SCAN", "program": "dft", "energy_above_hull_meV_per_atom": 88, "magnetic_order": "antiferromagnetic"}, "notes_on_the_results": {"notes": ["In the calculated order, spins are opposed in 1/3 of the Mn–Mn pairs at 2.98 Å. The real crystal's pattern can be another.", "Spin–orbit coupling is added to the collinear state by second variation. In r²SCAN the spin moments within atomic spheres are Mn ±3.20 and ±3.03; Ge ±0.09 and 0.00 μB.", "The easiest direction is [0 1 0.62]. Spins along a cost 0.061 meV per magnetic atom more, and along [0 −0.62 1], the hardest, 0.080. The barrier between the first two is K = 0.343 MJ/m³, to within about 0.011 from the k-points and how they are summed. The order has less symmetry than the crystal, and this is for the domain whose spins are reversed by the shortest step along b and kept by that along a.", "In meV per magnetic atom, the energy along a less that along [0 1 0.62] is made of +0.061 from spin–orbit coupling in second variation with smearing, −0.002 from removing the smearing and +0.002 from the dipolar fields between the atoms (without a sample's shape). Half the change in each element's spin–orbit energy is Mn +0.044, Ge +0.015. That splits what two elements cause together equally between them, and would add up to the first part if second order were exact.", "Orbital moments are means over a site's atoms, projected on orthogonalised (Löwdin) atomic orbitals, in second variation, and positive where parallel to the atom's spin.", "The dipolar part is summed over the spin density of the run without spin–orbit coupling. It leaves out each atom's field on itself, taking an atom to be all the points that lie nearest to it. With touching spheres as the atoms, it would be +0.003 meV per magnetic atom, in place of +0.002.", "In its projected form, r²SCAN sees the spin density only along the direction that is being tested, so a tilt of the spins away from that direction has no exchange field. Symmetry lets the spins cant when they lie along some of these directions. The projected form leaves out the energy of that canting, which can exceed the whole anisotropy, and reverse its sign.", "The finest k-mesh has 1,536 points. The directions' energies are summed on it by tetrahedra, which have no smearing but converge more slowly with the k-mesh. The density, the spin and orbital moments and the elements' shares have a Gaussian smearing of 0.1 eV. The PAW data and the cutoff, of 528 eV, are the defaults of the DFT code.", "The remaining notes are on the crystal's structure and ground state.", "Another structure of this formula, one built by analogy with a form of NiGe, in space group P6_3/mmc, lies 57 meV per atom below the crystal.", "In its magnetic order, a distortion strains the crystal by up to 1.0% and shifts atoms by up to 0.04 Å, which is averaged out in the structure that is given."]}, "run_times": {"this_property": ["r²SCAN single point (16 atoms, 192 k-points, spin-polarised): 33 s on 8 vCPUs (Intel Xeon).", "NumPy and SciPy, dipolar sum over the spin density: 5 s on 8 vCPUs (Intel Xeon).", "r²SCAN single point with force-theorem magnetic anisotropy, continued from the converged state (16 atoms, 192 k-points, 1,536-point k-mesh for the non-self-consistent bands, spin-polarised): 13 min on 8 vCPUs (Intel Xeon).", "Together these used 1.8 vCPU-hours."]}}